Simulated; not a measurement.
{"material": "amorphous MgTiO₃ on GaN", "family": "amorphous insulators on GaN and silicon carbide", "design": {"channel": "GaN", "host": "Mg", "guest": "Ti", "share": 0.5, "nitrogen": 0}, "what": "one periodic stack of amorphous MgTiO₃ and GaN(0001), with two interfaces", "formula": "Ga120Mg24Ti24H18N120O81", "method": "Quenched from the melt with the learned potential PET-MAD, and partly relaxed in r²SCAN with the channel's inner planes held. The barriers use this stack's line-up, HSE06 edges for the channel, and dielectric-dependent PBE0 edges for the vibrating glass. The channel is two mirrored halves, whose backs are capped with hydrogen and face each other across a gap.", "check_against_measurements": {"summary": "Barriers for holes were compared with 18 photoemission values from three groups, mostly of simple oxides on GaN. A change of insulator within one group's values was 0.63 eV off, against 1.03 eV for predicting no change, but among the metal oxides alone it was hardly better than predicting no change. Barriers for electrons failed the same check (1.6 eV off, no better than no change), and oxynitrides, the interface's own dipole and the other properties are unchecked.", "properties": {"barrier for holes": {"bar": "missed, with an error in a change of 0.63 eV, where 0.5 was allowed and predicting no change gives 1.03", "least_change_taken_as_resolved": "0.65 eV"}}, "failed": {"barrier for electrons": "an error in a change of 1.63 eV, against a bar of 0.50 and 1.60 for predicting no change"}}, "known_limit": "Against 12 measured cases on GaN and SiC, ten of this method's conduction edges were within about 0.8 eV, as often high as low. MgO's was about 3 eV too low, and that of an oxide of Al and Ti 1.5 eV too high. So a change in the barrier for electrons between insulators was no better than predicting none.", "caveats": ["By our own rule, a cell is partly crystallised if its cations' strongest Bragg peak is over half a perfect crystal's. Glassy ones have 0.15 to 0.4 of it, and some lie between.", "The hybrid's gaps of these glasses can miss those of real films by about 2 eV either way. Silica's is 9.9 eV against a measured 8.9 (Afanas'ev and Stesmans, 2000), and MgO's barriers on GaN are 2.3 eV for holes and 0.1 for electrons, against a measured 1.2 and 2.8 (Supardan and colleagues, 2019)."], "against_photoemission": "This very pair wasn't compared. In the check's MgO on GaN, the insulator's conduction edge over the channel's valence edge is 2.91 eV below one group's measured value, and the barrier for holes is 1.12 eV above one group's measured value. In the check's TiO₂ on GaN, the insulator's conduction edge over the channel's valence edge is 0.53 eV above one group's measured value, and the barrier for holes is 0.34 eV above one group's measured value. This design may miss by another amount.", "quench_ps": 13.8, "partly_crystallised": false, "strongest_bragg_peak_of_the_cations": 0.308, "barriers_ev": {"electrons": 0.904, "holes": 1.175}, "r2scan_gap_at_one_k_point_ev": 2.373, "largest_force_left_ev_angstrom": 0.188, "structure_from_learned_potential": {"lattice_angstrom": [[9.567, 5.524, 0.0], [-9.567, 5.524, 0.0], [0.0, 0.0, 46.133]], "sites_fractional": [["Ga", 0.9991, 0.5012, 0.6076], ["Ga", 0.1637, 0.8358, 0.6066], ["Ga", 0.0007, 0.0028, 0.608], ["Ga", 0.1689, 0.3381, 0.6095], ["Ga", 0.3331, 0.666, 0.6085], ["Ga", 0.3329, 0.1699, 0.6101], ["Ga", 0.4997, 0.5014, 0.6084], ["Ga", 0.6689, 0.8383, 0.6059], ["Ga", 0.4971, 0.001, 0.6089], ["Ga", 0.6664, 0.3365, 0.6077], ["Ga", 0.8314, 0.6688, 0.6058], ["Ga", 0.8345, 0.1672, 0.6068], ["N", 0.166, 0.6677, 0.5945], ["N", 0.3323, 0.0027, 0.5943], ["N", 0.167, 0.1702, 0.5949], ["N", 0.3328, 0.5022, 0.5941], ["N", 0.4986, 0.8354, 0.5947], ["N", 0.4997, 0.3346, 0.5942], ["N", 0.6664, 0.6695, 0.5933], ["N", 0.8364, 0.0032, 0.5927], ["N", 0.665, 0.1667, 0.5952], ["N", 0.8335, 0.5021, 0.5937], ["N", 0.9984, 0.8354, 0.5937], ["N", 0.0011, 0.3361, 0.5943], ["Ga", 0.1668, 0.6665, 0.552], ["Ga", 0.3336, 0.0012, 0.5521], ["Ga", 0.1672, 0.1675, 0.5526], ["Ga", 0.3331, 0.5, 0.5521], ["Ga", 0.4994, 0.8336, 0.5521], ["Ga", 0.4994, 0.3333, 0.5522], ["Ga", 0.666, 0.6665, 0.5514], ["Ga", 0.8343, 0.0005, 0.5512], ["Ga", 0.6662, 0.1664, 0.5522], ["Ga", 0.8334, 0.4999, 0.5515], ["Ga", 0.9999, 0.834, 0.5514], ["Ga", 0.001, 0.3337, 0.552], ["N", 0.0, 0.5, 0.538], ["N", 0.1667, 0.8333, 0.538], ["N", 0.0, 0.0, 0.538], ["N", 0.1667, 0.3333, 0.538], ["N", 0.3333, 0.6667, 0.538], ["N", 0.3333, 0.1667, 0.538], ["N", 0.5, 0.5, 0.538], ["N", 0.6667, 0.8333, 0.538], ["N", 0.5, 0.0, 0.538], ["N", 0.6667, 0.3333, 0.538], ["N", 0.8333, 0.6667, 0.538], ["N", 0.8333, 0.1667, 0.538], ["Ga", 0.0, 0.5, 0.4956], ["Ga", 0.1667, 0.8333, 0.4956], ["Ga", 0.0, 0.0, 0.4956], ["Ga", 0.1667, 0.3333, 0.4956], ["Ga", 0.3333, 0.6667, 0.4956], ["Ga", 0.3333, 0.1667, 0.4956], ["Ga", 0.5, 0.5, 0.4956], ["Ga", 0.6667, 0.8333, 0.4956], ["Ga", 0.5, 0.0, 0.4956], ["Ga", 0.6667, 0.3333, 0.4956], ["Ga", 0.8333, 0.6667, 0.4956], ["Ga", 0.8333, 0.1667, 0.4956], ["N", 0.1667, 0.6667, 0.4817], ["N", 0.3333, 1.0, 0.4817], ["N", 0.1667, 0.1667, 0.4817], ["N", 0.3333, 0.5, 0.4817], ["N", 0.5, 0.8333, 0.4817], ["N", 0.5, 0.3333, 0.4817], ["N", 0.6667, 0.6667, 0.4817], ["N", 0.8333, 1.0, 0.4817], ["N", 0.6667, 0.1667, 0.4817], ["N", 0.8333, 0.5, 0.4817], ["N", 0.0, 0.8333, 0.4817], ["N", 1.0, 0.3333, 0.4817], ["Ga", 0.1667, 0.6667, 0.4393], ["Ga", 0.3333, 1.0, 0.4393], ["Ga", 0.1667, 0.1667, 0.4393], ["Ga", 0.3333, 0.5, 0.4393], ["Ga", 0.5, 0.8333, 0.4393], ["Ga", 0.5, 0.3333, 0.4393], ["Ga", 0.6667, 0.6667, 0.4393], ["Ga", 0.8333, 1.0, 0.4393], ["Ga", 0.6667, 0.1667, 0.4393], ["Ga", 0.8333, 0.5, 0.4393], ["Ga", 0.0, 0.8333, 0.4393], ["Ga", 1.0, 0.3333, 0.4393], ["N", 0.0, 0.5, 0.4254], ["N", 0.1667, 0.8333, 0.4254], ["N", 0.0, 0.0, 0.4254], ["N", 0.1667, 0.3333, 0.4254], ["N", 0.3333, 0.6667, 0.4254], ["N", 0.3333, 0.1667, 0.4254], ["N", 0.5, 0.5, 0.4254], ["N", 0.6667, 0.8333, 0.4254], ["N", 0.5, 0.0, 0.4254], ["N", 0.6667, 0.3333, 0.4254], ["N", 0.8333, 0.6667, 0.4254], ["N", 0.8333, 0.1667, 0.4254], ["Ga", 0.0, 0.5, 0.383], ["Ga", 0.1667, 0.8333, 0.383], ["Ga", 0.0, 0.0, 0.383], ["Ga", 0.1667, 0.3333, 0.383], ["Ga", 0.3333, 0.6667, 0.383], ["Ga", 0.3333, 0.1667, 0.383], ["Ga", 0.5, 0.5, 0.383], ["Ga", 0.6667, 0.8333, 0.383], ["Ga", 0.5, 0.0, 0.383], ["Ga", 0.6667, 0.3333, 0.383], ["Ga", 0.8333, 0.6667, 0.383], ["Ga", 0.8333, 0.1667, 0.383], ["N", 0.1667, 0.6667, 0.3691], ["N", 0.3333, 1.0, 0.3691], ["N", 0.1667, 0.1667, 0.3691], ["N", 0.3333, 0.5, 0.3691], ["N", 0.5, 0.8333, 0.3691], ["N", 0.5, 0.3333, 0.3691], ["N", 0.6667, 0.6667, 0.3691], ["N", 0.8333, 1.0, 0.3691], ["N", 0.6667, 0.1667, 0.3691], ["N", 0.8333, 0.5, 0.3691], ["N", 0.0, 0.8333, 0.3691], ["N", 1.0, 0.3333, 0.3691], ["H", 0.3333, 1.0, 0.347], ["H", 0.1667, 0.1667, 0.347], ["H", 0.3333, 0.5, 0.347], ["H", 0.5, 0.8333, 0.347], ["H", 0.6667, 0.6667, 0.347], ["H", 0.6667, 0.1667, 0.347], ["H", 0.8333, 0.5, 0.347], ["H", 0.0, 0.8333, 0.347], ["H", 1.0, 0.3333, 0.347], ["Ga", 0.9997, 0.4973, 0.0], ["Ga", 0.1692, 0.8369, 0.9962], ["Ga", 0.997, 0.9985, 0.0019], ["Ga", 0.1684, 0.3357, 0.0012], ["Ga", 0.3366, 0.6698, 0.0007], ["Ga", 0.3294, 0.1677, 0.0004], ["Ga", 0.5039, 0.4986, 0.9997], ["Ga", 0.6659, 0.835, 0.0002], ["Ga", 0.5003, 0.9988, 0.0011], ["Ga", 0.6692, 0.3301, 0.0017], ["Ga", 0.8356, 0.6665, 0.9996], ["Ga", 0.8334, 0.1675, 0.0008], ["N", 0.1667, 0.669, 0.0124], ["N", 0.3325, 0.0009, 0.0126], ["N", 0.1642, 0.1667, 0.0149], ["N", 0.3369, 0.5011, 0.0138], ["N", 0.5008, 0.8342, 0.0152], ["N", 0.5001, 0.3315, 0.0141], ["N", 0.6676, 0.6671, 0.0137], ["N", 0.8321, 0.0008, 0.0145], ["N", 0.6671, 0.1632, 0.0154], ["N", 0.8344, 0.499, 0.0143], ["N", 0.004, 0.8346, 0.0133], ["N", 0.0007, 0.3327, 0.0144], ["Ga", 0.1667, 0.6676, 0.0554], ["Ga", 0.3326, 0.9995, 0.0556], ["Ga", 0.1665, 0.1668, 0.0567], ["Ga", 0.3344, 0.5004, 0.0562], ["Ga", 0.5005, 0.8335, 0.0567], ["Ga", 0.4999, 0.3333, 0.0563], ["Ga", 0.6669, 0.6667, 0.0559], ["Ga", 0.8328, 0.0001, 0.0565], ["Ga", 0.6667, 0.166, 0.0569], ["Ga", 0.8337, 0.5001, 0.0563], ["Ga", 0.0011, 0.8331, 0.0558], ["Ga", 1.0, 0.3333, 0.0565], ["N", 0.0, 0.5, 0.0702], ["N", 0.1667, 0.8333, 0.0702], ["N", 0.0, 0.0, 0.0702], ["N", 0.1667, 0.3333, 0.0702], ["N", 0.3333, 0.6667, 0.0702], ["N", 0.3333, 0.1667, 0.0702], ["N", 0.5, 0.5, 0.0702], ["N", 0.6667, 0.8333, 0.0702], ["N", 0.5, 0.0, 0.0702], ["N", 0.6667, 0.3333, 0.0702], ["N", 0.8333, 0.6667, 0.0702], ["N", 0.8333, 0.1667, 0.0702], ["Ga", 0.0, 0.5, 0.1126], ["Ga", 0.1667, 0.8333, 0.1126], ["Ga", 0.0, 0.0, 0.1126], ["Ga", 0.1667, 0.3333, 0.1126], ["Ga", 0.3333, 0.6667, 0.1126], ["Ga", 0.3333, 0.1667, 0.1126], ["Ga", 0.5, 0.5, 0.1126], ["Ga", 0.6667, 0.8333, 0.1126], ["Ga", 0.5, 0.0, 0.1126], ["Ga", 0.6667, 0.3333, 0.1126], ["Ga", 0.8333, 0.6667, 0.1126], ["Ga", 0.8333, 0.1667, 0.1126], ["N", 0.1667, 0.6667, 0.1265], ["N", 0.3333, 1.0, 0.1265], ["N", 0.1667, 0.1667, 0.1265], ["N", 0.3333, 0.5, 0.1265], ["N", 0.5, 0.8333, 0.1265], ["N", 0.5, 0.3333, 0.1265], ["N", 0.6667, 0.6667, 0.1265], ["N", 0.8333, 1.0, 0.1265], ["N", 0.6667, 0.1667, 0.1265], ["N", 0.8333, 0.5, 0.1265], ["N", 0.0, 0.8333, 0.1265], ["N", 1.0, 0.3333, 0.1265], ["Ga", 0.1667, 0.6667, 0.1689], ["Ga", 0.3333, 1.0, 0.1689], ["Ga", 0.1667, 0.1667, 0.1689], ["Ga", 0.3333, 0.5, 0.1689], ["Ga", 0.5, 0.8333, 0.1689], ["Ga", 0.5, 0.3333, 0.1689], ["Ga", 0.6667, 0.6667, 0.1689], ["Ga", 0.8333, 1.0, 0.1689], ["Ga", 0.6667, 0.1667, 0.1689], ["Ga", 0.8333, 0.5, 0.1689], ["Ga", 0.0, 0.8333, 0.1689], ["Ga", 1.0, 0.3333, 0.1689], ["N", 0.0, 0.5, 0.1828], ["N", 0.1667, 0.8333, 0.1828], ["N", 0.0, 0.0, 0.1828], ["N", 0.1667, 0.3333, 0.1828], ["N", 0.3333, 0.6667, 0.1828], ["N", 0.3333, 0.1667, 0.1828], ["N", 0.5, 0.5, 0.1828], ["N", 0.6667, 0.8333, 0.1828], ["N", 0.5, 0.0, 0.1828], ["N", 0.6667, 0.3333, 0.1828], ["N", 0.8333, 0.6667, 0.1828], ["N", 0.8333, 0.1667, 0.1828], ["Ga", 0.0, 0.5, 0.2252], ["Ga", 0.1667, 0.8333, 0.2252], ["Ga", 0.0, 0.0, 0.2252], ["Ga", 0.1667, 0.3333, 0.2252], ["Ga", 0.3333, 0.6667, 0.2252], ["Ga", 0.3333, 0.1667, 0.2252], ["Ga", 0.5, 0.5, 0.2252], ["Ga", 0.6667, 0.8333, 0.2252], ["Ga", 0.5, 0.0, 0.2252], ["Ga", 0.6667, 0.3333, 0.2252], ["Ga", 0.8333, 0.6667, 0.2252], ["Ga", 0.8333, 0.1667, 0.2252], ["N", 0.1667, 0.6667, 0.2391], ["N", 0.3333, 1.0, 0.2391], ["N", 0.1667, 0.1667, 0.2391], ["N", 0.3333, 0.5, 0.2391], ["N", 0.5, 0.8333, 0.2391], ["N", 0.5, 0.3333, 0.2391], ["N", 0.6667, 0.6667, 0.2391], ["N", 0.8333, 1.0, 0.2391], ["N", 0.6667, 0.1667, 0.2391], ["N", 0.8333, 0.5, 0.2391], ["N", 0.0, 0.8333, 0.2391], ["N", 1.0, 0.3333, 0.2391], ["H", 0.3333, 1.0, 0.2612], ["H", 0.1667, 0.1667, 0.2612], ["H", 0.3333, 0.5, 0.2612], ["H", 0.5, 0.8333, 0.2612], ["H", 0.6667, 0.6667, 0.2612], ["H", 0.6667, 0.1667, 0.2612], ["H", 0.8333, 0.5, 0.2612], ["H", 0.0, 0.8333, 0.2612], ["H", 1.0, 0.3333, 0.2612], ["Ti", 0.9874, 0.0111, 0.829], ["O", 0.0655, 0.2712, 0.7496], ["Mg", 0.6583, 0.9732, 0.8378], ["O", 0.7237, 0.6229, 0.8593], ["O", 0.5425, 0.6843, 0.6954], ["Ti", 0.8365, 0.412, 0.7289], ["O", 0.0272, 0.8275, 0.7521], ["Ti", 0.5004, 0.1429, 0.8779], ["O", 0.4245, 0.4405, 0.7585], ["O", 0.6425, 0.9901, 0.9175], ["O", 0.8196, 0.5716, 0.9066], ["Ti", 0.829, 0.0054, 0.6689], ["O", 0.7541, 0.4555, 0.7606], ["O", 0.9914, 0.0235, 0.9618], ["O", 0.0667, 0.99, 0.7962], ["Mg", 0.2317, 0.3586, 0.8668], ["O", 0.7954, 0.7036, 0.8018], ["O", 0.3068, 0.8293, 0.7014], ["O", 0.7008, 0.8626, 0.6452], ["O", 0.2925, 0.987, 0.8147], ["O", 0.6738, 0.8421, 0.9605], ["O", 0.981, 0.6827, 0.6907], ["Ti", 0.1052, 0.4612, 0.761], ["O", 0.5175, 0.1744, 0.9176], ["Mg", 0.2303, 0.0451, 0.8516], ["O", 0.509, 0.9848, 0.961], ["O", 0.5493, 0.8441, 0.7424], ["O", 0.287, 0.9212, 0.754], ["Ti", 0.8436, 0.4481, 0.8855], ["O", 0.509, 0.5307, 0.6465], ["Mg", 0.8425, 0.6733, 0.7624], ["Ti", 0.6397, 0.6935, 0.819], ["Ti", 0.7526, 0.2784, 0.7862], ["O", 0.1691, 0.8415, 0.9554], ["O", 0.0045, 0.9957, 0.6486], ["O", 0.6536, 0.0854, 0.7977], ["Mg", 0.8208, 0.9952, 0.9348], ["O", 0.5119, 0.4878, 0.9589], ["O", 0.1746, 0.3523, 0.6495], ["Ti", 0.2099, 0.5831, 0.892], ["O", 0.3074, 0.3474, 0.6985], ["O", 0.7211, 0.0143, 0.6993], ["O", 0.9312, 0.5321, 0.8521], ["O", 0.6078, 0.7846, 0.8498], ["Mg", 0.515, 0.9612, 0.7159], ["Ti", 0.1606, 0.8813, 0.7877], ["O", 0.0729, 0.7137, 0.805], ["O", 0.1685, 0.075, 0.913], ["O", 0.466, 0.9927, 0.6498], ["O", 0.9949, 0.1465, 0.6937], ["O", 0.3662, 0.6796, 0.9616], ["O", 0.9913, 0.4796, 0.9601], ["O", 0.3376, 0.1796, 0.6493], ["O", 0.3238, 0.6774, 0.6492], ["O", 0.9812, 0.8639, 0.8524], ["Mg", 0.3549, 0.5116, 0.9428], ["O", 0.7468, 0.445, 0.6998], ["O", 0.8394, 0.6669, 0.9607], ["O", 0.2416, 0.4523, 0.9065], ["O", 0.6456, 0.2867, 0.9632], ["Ti", 0.551, 0.4131, 0.8509], ["O", 0.307, 0.1851, 0.9606], ["O", 0.9193, 0.3324, 0.7041], ["Mg", 0.6872, 0.9461, 0.7759], ["Ti", 0.0001, 0.8433, 0.6756], ["Ti", 0.9646, 0.3343, 0.9334], ["Ti", 0.4901, 0.8137, 0.9338], ["Ti", 0.2728, 0.3465, 0.7359], ["O", 0.9372, 0.3824, 0.7949], ["O", 0.5215, 0.6742, 0.9196], ["Mg", 0.6819, 0.6778, 0.944], ["O", 0.1476, 0.9705, 0.6976], ["Ti", 0.836, 0.5101, 0.6652], ["O", 0.8547, 0.1567, 0.6463], ["O", 0.0294, 0.5098, 0.9065], ["O", 0.9703, 0.4796, 0.6482], ["O", 1.0, 0.1926, 0.92], ["O", 0.4452, 0.4519, 0.8733], ["O", 0.8449, 0.0028, 0.7473], ["O", 0.6973, 0.6924, 0.7434], ["O", 0.1554, 0.8292, 0.6472], ["O", 0.4221, 0.2153, 0.8506], ["O", 0.8285, 1.0, 0.8189], ["Mg", 0.0251, 0.0111, 0.755], ["O", 0.2557, 0.5158, 0.7359], ["Mg", 0.6671, 0.6864, 0.6643], ["Ti", 0.2067, 0.935, 0.9182], ["O", 0.6571, 0.3445, 0.8721], ["Mg", 0.422, 0.6375, 0.7632], ["Mg", 0.5779, 0.6639, 0.8814], ["O", 0.0509, 0.7905, 0.9043], ["Mg", 0.4942, 0.1053, 0.8162], ["O", 0.807, 0.2865, 0.9116], ["Mg", 0.3679, 0.5211, 0.6728], ["Mg", 0.0844, 0.5414, 0.8218], ["Mg", 0.5722, 0.427, 0.7792], ["Mg", 0.1155, 0.743, 0.7253], ["O", 0.8272, 0.6607, 0.6471], ["O", 0.0185, 0.5501, 0.7416], ["O", 0.8376, 0.8428, 0.6905], ["O", 0.8252, 0.1785, 0.9598], ["Ti", 0.8767, 0.7481, 0.8863], ["O", 0.3404, 0.7598, 0.9071], ["O", 0.174, 0.3435, 0.9606], ["Ti", 0.1321, 0.1654, 0.9429], ["O", 0.566, 0.7546, 0.793], ["Ti", 0.31, 0.8271, 0.663], ["Ti", 0.8981, 0.1661, 0.7242], ["Ti", 0.2936, 0.0415, 0.7256], ["Mg", 0.9089, 0.6748, 0.8296], ["Mg", 0.184, 0.1894, 0.6701], ["O", 0.7987, 0.8198, 0.9075], ["O", 0.5321, 0.4957, 0.817], ["Mg", 0.5026, 0.1934, 0.6679], ["O", 0.1286, 0.1622, 0.8482], ["O", 0.2202, 0.5594, 0.7889], ["Ti", 0.6448, 0.1393, 0.9393], ["O", 0.5654, 0.0643, 0.854], ["O", 0.2337, 0.1494, 0.7436], ["O", 0.3145, 0.9897, 0.8839], ["O", 0.6107, 0.2994, 0.8033], ["O", 0.1935, 0.5197, 0.8551], ["Mg", 0.0003, 0.3282, 0.6666], ["Ti", 0.6725, 0.8028, 0.7205], ["Mg", 0.982, 0.6442, 0.9395], ["O", 0.77, 0.2307, 0.7471], ["O", 0.6768, 0.3498, 0.648], ["O", 0.4652, 0.1174, 0.7089], ["Mg", 0.4981, 0.3075, 0.9456]]}, "structure_after_r2scan": {"lattice_angstrom": [[9.567, 5.524, 0.0], [-9.567, 5.524, 0.0], [0.0, 0.0, 46.133]], "sites_fractional": [["Ga", 0.9985, 0.499, 0.6079], ["Ga", 0.1621, 0.8339, 0.6066], ["Ga", 0.9994, 0.0007, 0.6078], ["Ga", 0.1685, 0.336, 0.6099], ["Ga", 0.332, 0.6644, 0.6083], ["Ga", 0.3319, 0.1676, 0.6096], ["Ga", 0.4986, 0.499, 0.6079], ["Ga", 0.6678, 0.8366, 0.6058], ["Ga", 0.4956, 0.9986, 0.609], ["Ga", 0.6649, 0.3343, 0.6076], ["Ga", 0.831, 0.6666, 0.6061], ["Ga", 0.8338, 0.1655, 0.6071], ["N", 0.1646, 0.6659, 0.5945], ["N", 0.3311, 0.0001, 0.5942], ["N", 0.1658, 0.1684, 0.5949], ["N", 0.3316, 0.5003, 0.5941], ["N", 0.4978, 0.8338, 0.5946], ["N", 0.4988, 0.3325, 0.594], ["N", 0.6663, 0.668, 0.5934], ["N", 0.8354, 0.0019, 0.5928], ["N", 0.6643, 0.1648, 0.5954], ["N", 0.833, 0.5002, 0.5938], ["N", 0.9971, 0.8336, 0.5936], ["N", 0.0007, 0.3344, 0.5946], ["Ga", 0.1665, 0.6663, 0.552], ["Ga", 0.3335, 0.0009, 0.5521], ["Ga", 0.167, 0.1675, 0.5526], ["Ga", 0.3328, 0.4997, 0.5521], ["Ga", 0.4992, 0.8335, 0.5521], ["Ga", 0.4994, 0.333, 0.5521], ["Ga", 0.6663, 0.6664, 0.5515], ["Ga", 0.8343, 0.0005, 0.5512], ["Ga", 0.666, 0.1661, 0.5523], ["Ga", 0.8334, 0.4998, 0.5516], ["Ga", 0.9997, 0.8338, 0.5514], ["Ga", 0.001, 0.3336, 0.5522], ["N", 0.0, 0.5, 0.538], ["N", 0.1667, 0.8333, 0.538], ["N", 0.0, 0.0, 0.538], ["N", 0.1667, 0.3333, 0.538], ["N", 0.3333, 0.6667, 0.538], ["N", 0.3333, 0.1667, 0.538], ["N", 0.5, 0.5, 0.538], ["N", 0.6667, 0.8333, 0.538], ["N", 0.5, 0.0, 0.538], ["N", 0.6667, 0.3333, 0.538], ["N", 0.8333, 0.6667, 0.538], ["N", 0.8333, 0.1667, 0.538], ["Ga", 0.0, 0.5, 0.4956], ["Ga", 0.1667, 0.8333, 0.4956], ["Ga", 0.0, 0.0, 0.4956], ["Ga", 0.1667, 0.3333, 0.4956], ["Ga", 0.3333, 0.6667, 0.4956], ["Ga", 0.3333, 0.1667, 0.4956], ["Ga", 0.5, 0.5, 0.4956], ["Ga", 0.6667, 0.8333, 0.4956], ["Ga", 0.5, 0.0, 0.4956], ["Ga", 0.6667, 0.3333, 0.4956], ["Ga", 0.8333, 0.6667, 0.4956], ["Ga", 0.8333, 0.1667, 0.4956], ["N", 0.1667, 0.6667, 0.4817], ["N", 0.3333, 1.0, 0.4817], ["N", 0.1667, 0.1667, 0.4817], ["N", 0.3333, 0.5, 0.4817], ["N", 0.5, 0.8333, 0.4817], ["N", 0.5, 0.3333, 0.4817], ["N", 0.6667, 0.6667, 0.4817], ["N", 0.8333, 1.0, 0.4817], ["N", 0.6667, 0.1667, 0.4817], ["N", 0.8333, 0.5, 0.4817], ["N", 0.0, 0.8333, 0.4817], ["N", 1.0, 0.3333, 0.4817], ["Ga", 0.1667, 0.6667, 0.4393], ["Ga", 0.3333, 1.0, 0.4393], ["Ga", 0.1667, 0.1667, 0.4393], ["Ga", 0.3333, 0.5, 0.4393], ["Ga", 0.5, 0.8333, 0.4393], ["Ga", 0.5, 0.3333, 0.4393], ["Ga", 0.6667, 0.6667, 0.4393], ["Ga", 0.8333, 1.0, 0.4393], ["Ga", 0.6667, 0.1667, 0.4393], ["Ga", 0.8333, 0.5, 0.4393], ["Ga", 0.0, 0.8333, 0.4393], ["Ga", 1.0, 0.3333, 0.4393], ["N", 0.0, 0.5, 0.4254], ["N", 0.1667, 0.8333, 0.4254], ["N", 0.0, 0.0, 0.4254], ["N", 0.1667, 0.3333, 0.4254], ["N", 0.3333, 0.6667, 0.4254], ["N", 0.3333, 0.1667, 0.4254], ["N", 0.5, 0.5, 0.4254], ["N", 0.6667, 0.8333, 0.4254], ["N", 0.5, 0.0, 0.4254], ["N", 0.6667, 0.3333, 0.4254], ["N", 0.8333, 0.6667, 0.4254], ["N", 0.8333, 0.1667, 0.4254], ["Ga", 0.0, 0.5, 0.383], ["Ga", 0.1667, 0.8333, 0.383], ["Ga", 0.0, 0.0, 0.383], ["Ga", 0.1667, 0.3333, 0.383], ["Ga", 0.3333, 0.6667, 0.383], ["Ga", 0.3333, 0.1667, 0.383], ["Ga", 0.5, 0.5, 0.383], ["Ga", 0.6667, 0.8333, 0.383], ["Ga", 0.5, 0.0, 0.383], ["Ga", 0.6667, 0.3333, 0.383], ["Ga", 0.8333, 0.6667, 0.383], ["Ga", 0.8333, 0.1667, 0.383], ["N", 0.1667, 0.6667, 0.3691], ["N", 0.3333, 1.0, 0.3691], ["N", 0.1667, 0.1667, 0.3691], ["N", 0.3333, 0.5, 0.3691], ["N", 0.5, 0.8333, 0.3691], ["N", 0.5, 0.3333, 0.3691], ["N", 0.6667, 0.6667, 0.3691], ["N", 0.8333, 1.0, 0.3691], ["N", 0.6667, 0.1667, 0.3691], ["N", 0.8333, 0.5, 0.3691], ["N", 0.0, 0.8333, 0.3691], ["N", 1.0, 0.3333, 0.3691], ["H", 0.3333, 1.0, 0.347], ["H", 0.1667, 0.1667, 0.347], ["H", 0.3333, 0.5, 0.347], ["H", 0.5, 0.8333, 0.347], ["H", 0.6667, 0.6667, 0.347], ["H", 0.6667, 0.1667, 0.347], ["H", 0.8333, 0.5, 0.347], ["H", 0.0, 0.8333, 0.347], ["H", 1.0, 0.3333, 0.347], ["Ga", 0.0009, 0.4972, 0.9998], ["Ga", 0.1706, 0.8368, 0.9968], ["Ga", 0.9983, 0.9987, 0.0022], ["Ga", 0.1686, 0.3353, 0.0005], ["Ga", 0.3381, 0.6699, 0.0004], ["Ga", 0.3306, 0.1687, 0.0002], ["Ga", 0.5052, 0.4988, 0.9997], ["Ga", 0.667, 0.8352, 0.0003], ["Ga", 0.5011, 0.9987, 0.0007], ["Ga", 0.6699, 0.3296, 0.0021], ["Ga", 0.8367, 0.6666, 0.9999], ["Ga", 0.834, 0.1668, 0.0013], ["N", 0.1682, 0.6686, 0.0124], ["N", 0.334, 0.0019, 0.0126], ["N", 0.1654, 0.1675, 0.0147], ["N", 0.3374, 0.5004, 0.0135], ["N", 0.5018, 0.8344, 0.015], ["N", 0.5013, 0.3319, 0.0142], ["N", 0.6687, 0.6675, 0.0136], ["N", 0.8331, 0.0005, 0.0147], ["N", 0.6676, 0.1625, 0.0155], ["N", 0.8357, 0.4989, 0.0142], ["N", 0.005, 0.8347, 0.0135], ["N", 0.0016, 0.3328, 0.0143], ["Ga", 0.1668, 0.6675, 0.0554], ["Ga", 0.3329, 0.9998, 0.0556], ["Ga", 0.1667, 0.1672, 0.0566], ["Ga", 0.3342, 0.5002, 0.056], ["Ga", 0.5005, 0.8336, 0.0566], ["Ga", 0.4999, 0.3333, 0.0563], ["Ga", 0.6669, 0.6668, 0.0559], ["Ga", 0.8328, 1.0, 0.0566], ["Ga", 0.6666, 0.1656, 0.057], ["Ga", 0.8339, 0.5002, 0.0563], ["Ga", 0.0012, 0.8332, 0.0559], ["Ga", 0.0003, 0.3334, 0.0564], ["N", 0.0, 0.5, 0.0702], ["N", 0.1667, 0.8333, 0.0702], ["N", 0.0, 0.0, 0.0702], ["N", 0.1667, 0.3333, 0.0702], ["N", 0.3333, 0.6667, 0.0702], ["N", 0.3333, 0.1667, 0.0702], ["N", 0.5, 0.5, 0.0702], ["N", 0.6667, 0.8333, 0.0702], ["N", 0.5, 0.0, 0.0702], ["N", 0.6667, 0.3333, 0.0702], ["N", 0.8333, 0.6667, 0.0702], ["N", 0.8333, 0.1667, 0.0702], ["Ga", 0.0, 0.5, 0.1126], ["Ga", 0.1667, 0.8333, 0.1126], ["Ga", 0.0, 0.0, 0.1126], ["Ga", 0.1667, 0.3333, 0.1126], ["Ga", 0.3333, 0.6667, 0.1126], ["Ga", 0.3333, 0.1667, 0.1126], ["Ga", 0.5, 0.5, 0.1126], ["Ga", 0.6667, 0.8333, 0.1126], ["Ga", 0.5, 0.0, 0.1126], ["Ga", 0.6667, 0.3333, 0.1126], ["Ga", 0.8333, 0.6667, 0.1126], ["Ga", 0.8333, 0.1667, 0.1126], ["N", 0.1667, 0.6667, 0.1265], ["N", 0.3333, 1.0, 0.1265], ["N", 0.1667, 0.1667, 0.1265], ["N", 0.3333, 0.5, 0.1265], ["N", 0.5, 0.8333, 0.1265], ["N", 0.5, 0.3333, 0.1265], ["N", 0.6667, 0.6667, 0.1265], ["N", 0.8333, 1.0, 0.1265], ["N", 0.6667, 0.1667, 0.1265], ["N", 0.8333, 0.5, 0.1265], ["N", 0.0, 0.8333, 0.1265], ["N", 1.0, 0.3333, 0.1265], ["Ga", 0.1667, 0.6667, 0.1689], ["Ga", 0.3333, 1.0, 0.1689], ["Ga", 0.1667, 0.1667, 0.1689], ["Ga", 0.3333, 0.5, 0.1689], ["Ga", 0.5, 0.8333, 0.1689], ["Ga", 0.5, 0.3333, 0.1689], ["Ga", 0.6667, 0.6667, 0.1689], ["Ga", 0.8333, 1.0, 0.1689], ["Ga", 0.6667, 0.1667, 0.1689], ["Ga", 0.8333, 0.5, 0.1689], ["Ga", 0.0, 0.8333, 0.1689], ["Ga", 1.0, 0.3333, 0.1689], ["N", 0.0, 0.5, 0.1828], ["N", 0.1667, 0.8333, 0.1828], ["N", 0.0, 0.0, 0.1828], ["N", 0.1667, 0.3333, 0.1828], ["N", 0.3333, 0.6667, 0.1828], ["N", 0.3333, 0.1667, 0.1828], ["N", 0.5, 0.5, 0.1828], ["N", 0.6667, 0.8333, 0.1828], ["N", 0.5, 0.0, 0.1828], ["N", 0.6667, 0.3333, 0.1828], ["N", 0.8333, 0.6667, 0.1828], ["N", 0.8333, 0.1667, 0.1828], ["Ga", 0.0, 0.5, 0.2252], ["Ga", 0.1667, 0.8333, 0.2252], ["Ga", 0.0, 0.0, 0.2252], ["Ga", 0.1667, 0.3333, 0.2252], ["Ga", 0.3333, 0.6667, 0.2252], ["Ga", 0.3333, 0.1667, 0.2252], ["Ga", 0.5, 0.5, 0.2252], ["Ga", 0.6667, 0.8333, 0.2252], ["Ga", 0.5, 0.0, 0.2252], ["Ga", 0.6667, 0.3333, 0.2252], ["Ga", 0.8333, 0.6667, 0.2252], ["Ga", 0.8333, 0.1667, 0.2252], ["N", 0.1667, 0.6667, 0.2391], ["N", 0.3333, 1.0, 0.2391], ["N", 0.1667, 0.1667, 0.2391], ["N", 0.3333, 0.5, 0.2391], ["N", 0.5, 0.8333, 0.2391], ["N", 0.5, 0.3333, 0.2391], ["N", 0.6667, 0.6667, 0.2391], ["N", 0.8333, 1.0, 0.2391], ["N", 0.6667, 0.1667, 0.2391], ["N", 0.8333, 0.5, 0.2391], ["N", 0.0, 0.8333, 0.2391], ["N", 1.0, 0.3333, 0.2391], ["H", 0.3333, 1.0, 0.2612], ["H", 0.1667, 0.1667, 0.2612], ["H", 0.3333, 0.5, 0.2612], ["H", 0.5, 0.8333, 0.2612], ["H", 0.6667, 0.6667, 0.2612], ["H", 0.6667, 0.1667, 0.2612], ["H", 0.8333, 0.5, 0.2612], ["H", 0.0, 0.8333, 0.2612], ["H", 1.0, 0.3333, 0.2612], ["Ti", 0.0137, 0.0248, 0.8345], ["O", 0.0717, 0.2584, 0.7497], ["Mg", 0.6829, 0.9727, 0.8403], ["O", 0.7445, 0.6145, 0.8586], ["O", 0.5365, 0.6697, 0.6945], ["Ti", 0.8399, 0.416, 0.7314], ["O", 0.0307, 0.8384, 0.7524], ["Ti", 0.5176, 0.1387, 0.8775], ["O", 0.4305, 0.429, 0.758], ["O", 0.6449, 0.9898, 0.9175], ["O", 0.8365, 0.5617, 0.9066], ["Ti", 0.8308, 0.0009, 0.6681], ["O", 0.7647, 0.4838, 0.7577], ["O", 0.9935, 0.023, 0.9622], ["O", 0.0734, 0.9953, 0.7987], ["Mg", 0.2621, 0.3655, 0.8653], ["O", 0.812, 0.7262, 0.8026], ["O", 0.3015, 0.8216, 0.7007], ["O", 0.6976, 0.8579, 0.6451], ["O", 0.3061, 0.9846, 0.8126], ["O", 0.6781, 0.8427, 0.9605], ["O", 0.9796, 0.6805, 0.6923], ["Ti", 0.1099, 0.4503, 0.7604], ["O", 0.5278, 0.181, 0.9172], ["Mg", 0.2577, 0.0453, 0.8497], ["O", 0.5106, 0.9848, 0.9607], ["O", 0.5386, 0.8334, 0.7405], ["O", 0.2843, 0.9128, 0.7525], ["Ti", 0.8643, 0.4439, 0.8848], ["O", 0.5078, 0.5228, 0.6461], ["Mg", 0.8419, 0.6903, 0.7619], ["Ti", 0.6438, 0.6786, 0.818], ["Ti", 0.7685, 0.2412, 0.7877], ["O", 0.1727, 0.8391, 0.9561], ["O", 0.9991, 0.991, 0.6483], ["O", 0.6674, 0.053, 0.7995], ["Mg", 0.8232, 1.0, 0.9361], ["O", 0.517, 0.4896, 0.9588], ["O", 0.1738, 0.3462, 0.6501], ["Ti", 0.2244, 0.5776, 0.8905], ["O", 0.3111, 0.3302, 0.698], ["O", 0.722, 0.0078, 0.6997], ["O", 0.9549, 0.5384, 0.8519], ["O", 0.6317, 0.7805, 0.8484], ["Mg", 0.5046, 0.9535, 0.7151], ["Ti", 0.1627, 0.8841, 0.787], ["O", 0.0806, 0.7153, 0.8036], ["O", 0.166, 0.0563, 0.9148], ["O", 0.4614, 0.9874, 0.6498], ["O", 0.9933, 0.1375, 0.6934], ["O", 0.3723, 0.6781, 0.9615], ["O", 0.9943, 0.48, 0.9598], ["O", 0.334, 0.172, 0.6487], ["O", 0.3203, 0.6737, 0.6488], ["O", 0.9971, 0.8629, 0.8543], ["Mg", 0.36, 0.511, 0.9426], ["O", 0.7498, 0.4324, 0.6998], ["O", 0.8421, 0.6672, 0.9609], ["O", 0.2653, 0.4524, 0.9046], ["O", 0.6471, 0.2852, 0.9637], ["Ti", 0.5776, 0.4122, 0.8511], ["O", 0.3114, 0.1913, 0.9606], ["O", 0.9267, 0.3279, 0.7063], ["Mg", 0.6706, 0.9134, 0.7731], ["Ti", 0.9964, 0.8353, 0.6756], ["Ti", 0.9718, 0.3305, 0.9343], ["Ti", 0.4937, 0.8129, 0.9334], ["Ti", 0.278, 0.3373, 0.7353], ["O", 0.9524, 0.372, 0.794], ["O", 0.5283, 0.6771, 0.9187], ["Mg", 0.6865, 0.6799, 0.9442], ["O", 0.1457, 0.9721, 0.6961], ["Ti", 0.8316, 0.5011, 0.6653], ["O", 0.8541, 0.1542, 0.6466], ["O", 0.0425, 0.487, 0.905], ["O", 0.9679, 0.4736, 0.6486], ["O", 0.0028, 0.1865, 0.9199], ["O", 0.4727, 0.4564, 0.8725], ["O", 0.8445, 0.0068, 0.7498], ["O", 0.6916, 0.7038, 0.7446], ["O", 0.1484, 0.823, 0.6471], ["O", 0.4496, 0.2125, 0.8488], ["O", 0.8799, 0.0616, 0.8342], ["Mg", 0.0315, 0.03, 0.7587], ["O", 0.2592, 0.5026, 0.7341], ["Mg", 0.665, 0.6804, 0.6633], ["Ti", 0.2167, 0.926, 0.9183], ["O", 0.6809, 0.3362, 0.8703], ["Mg", 0.4253, 0.6216, 0.7613], ["Mg", 0.6046, 0.6683, 0.882], ["O", 0.0649, 0.7772, 0.9043], ["Mg", 0.5067, 0.0887, 0.8157], ["O", 0.8121, 0.2827, 0.9131], ["Mg", 0.3644, 0.5036, 0.6728], ["Mg", 0.0987, 0.5416, 0.8205], ["Mg", 0.578, 0.4047, 0.7767], ["Mg", 0.1163, 0.7387, 0.7266], ["O", 0.8279, 0.657, 0.6474], ["O", 0.0271, 0.5462, 0.7423], ["O", 0.8317, 0.8352, 0.69], ["O", 0.8274, 0.1735, 0.9604], ["Ti", 0.8929, 0.7397, 0.8861], ["O", 0.3409, 0.7559, 0.9072], ["O", 0.1709, 0.3424, 0.9597], ["Ti", 0.1338, 0.1595, 0.9423], ["O", 0.5599, 0.7315, 0.7927], ["Ti", 0.3046, 0.8214, 0.6624], ["Ti", 0.8965, 0.1589, 0.7235], ["Ti", 0.287, 0.035, 0.725], ["Mg", 0.9222, 0.679, 0.8292], ["Mg", 0.1793, 0.1755, 0.6701], ["O", 0.8, 0.7998, 0.9065], ["O", 0.5604, 0.479, 0.8153], ["Mg", 0.4977, 0.1886, 0.668], ["O", 0.1701, 0.1677, 0.8508], ["O", 0.2297, 0.552, 0.7872], ["Ti", 0.6487, 0.1418, 0.9396], ["O", 0.5726, 0.0497, 0.8539], ["O", 0.2374, 0.1437, 0.7452], ["O", 0.3288, 0.9928, 0.8841], ["O", 0.6281, 0.273, 0.7974], ["O", 0.2167, 0.5226, 0.8533], ["Mg", 0.0003, 0.3241, 0.6676], ["Ti", 0.665, 0.7978, 0.7179], ["Mg", 0.9853, 0.6446, 0.9407], ["O", 0.7679, 0.229, 0.7479], ["O", 0.673, 0.3457, 0.6479], ["O", 0.4598, 0.1109, 0.7086], ["Mg", 0.5029, 0.309, 0.9453]]}, "definitions": "The barrier for holes is the channel's valence edge less the insulator's, and that for electrons is the insulator's conduction edge less the channel's. By our own rule, the glass's valence edge passes over one filled level for every 20 anions, which in oxides usually puts it 0.2 to 0.7 eV under the highest, and with nitrogen can put it further. Its conduction edge passes over up to as many empty levels that are spread over fewer than ten atoms.", "run_times": ["r²SCAN and HSE06 on the channel's crystal (4 atoms): 11 s on 16 vCPUs (Intel Xeon).", "melt, quench and vibrations of the glass with PET-MAD, 6 runs (115 atoms): 2,374 to 3,459 s each on 4 vCPUs (AMD EPYC).", "r²SCAN relaxation of the glass in the DFT code, 6 runs (115 atoms): 113 to 442 s each on 16 vCPUs (AMD EPYC, Intel Xeon).", "levels of the glass in the DFT code, once with HSE06 and twice with dielectric-dependent PBE0, 6 runs (115 atoms): 313 to 863 s each on 16 vCPUs (AMD EPYC, Intel Xeon).", "melt and quench of the insulator on the channel with PET-MAD, 10 runs (297 atoms): 1,488 to 5,029 s each on 16 vCPUs (AMD EPYC, Intel Xeon).", "r²SCAN relaxation of the stack in the DFT code, 10 runs (387 atoms): 340 to 1,315 s each on 16 vCPUs (AMD EPYC, Intel Xeon)."]}